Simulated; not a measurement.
{"formula": "Pd6PtBi2", "space_group": "C2/m", "property": "plasma frequency and Fermi velocity", "method": {"name": "r²SCAN", "program": "The DFT code and BoltzTraP2 26.3.1", "known_error": "In our tests on 28 metals, its plasma frequencies missed the measured ones by 13% in the median and were mostly too high, most of all in the magnets Fe and FeSn, at 1.7 and 2.6 times the measured."}, "notes": ["BoltzTraP2 interpolated the bands from 1009 irreducible k-points. The sums over the Fermi surface are at 300 K, without spin–orbit coupling. The plasma frequency is Drude's, unscreened. All electrons are taken to have one mean free path λ, which isn't calculated. Correlations that make electrons heavier are left out."], "structure": {"cell": {"a": 8.866, "b": 4.196, "c": 8.581, "beta": 105.67}, "sites": [["Pd", "4i", -0.0001, 0, 0.3358], ["Pd", "4i", 0.3329, 0, 0.1083], ["Pd", "4i", 0.3395, 0, 0.4486], ["Pt", "2a", 0, 0, 0], ["Bi", "4i", 0.3297, 0, 0.7699]], "relaxed_in": "r²SCAN", "starting_structure": "a calculated one from the Alexandria database"}, "values": {"plasma_frequency_eV": 3.8, "rms_fermi_velocity_1e5_m_per_s": 4.07, "resistivity_times_mean_free_path_1e-16_ohm_m2": 15.7, "lowest_plasma_frequency_eV": 3.32, "highest_plasma_frequency_eV": 4.15, "resistivity_times_mean_free_path_along_best_axis_1e-16_ohm_m2": 13.9, "resistivity_times_mean_free_path_along_worst_axis_1e-16_ohm_m2": 19.3}, "ground_state": {"method": "r²SCAN", "program": "dft", "energy_above_hull_meV_per_atom": 32, "magnetic_order": "none"}, "notes_on_the_results": {"notes": ["The plasma frequency is 4.15 eV along a, 3.87 along b and 3.32 normal to the ab plane, with a root mean square of 3.80. On their own k-mesh, these sums have 0.57 states per eV and atom at the Fermi level.", "The resistivity times λ is 13.9 × 10⁻¹⁶ Ω m² at 8° from a, 14.8 along b and 19.3 at 8° from the normal to the ab plane, with a harmonic mean of 15.7."]}, "run_times": {"this_property": ["r²SCAN single point with band energies, 5 runs (9 atoms, 300 k-points): from 14 s (bands at 163 k-points) to 26 s (bands at 1,009 k-points) on 16 vCPUs (AMD EPYC), summing to 1.7 min.", "BoltzTraP2, band interpolation and Boltzmann transport, 3 runs (9 atoms, 6 bands): from 8 s (163 irreducible k-points) to 15 s (1,009 irreducible k-points) on 4 vCPUs (AMD EPYC), summing to 33 s.", "Together these used 29 vCPU-minutes."]}}